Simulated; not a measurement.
{"property": "capture of carriers at a defect's level", "host": "α-quartz SiO₂", "formula": "SiO2", "space_group": "P3_221", "defect": "C on a site of O next to P on a site of Si", "symbol": "C_O–P_Si", "level": "(+1/0)", "series": ["Capture at the levels of C_O–P_Si in α-quartz SiO₂", "Capture at the (+1/0) level of C_O in α-quartz SiO₂, alone and with a neighbouring defect", "Capture at the (+1/0) level of P_Si in α-quartz SiO₂, alone and with a neighbouring defect"], "method": "Every value is calculated by DFT, and not measured, in our plane-wave PAW DFT code. Each is under its method's name: the screened hybrid HSE06; DD-r²SCAN, which is r²SCAN with a share of 1/ε∞ = 0.417 of unscreened exact exchange; the middle-range hybrid HISS; or plain r²SCAN, whose gap is too narrow. The cell has 144 sites, on r²SCAN's lattice, with one mean-value k-point and smooth cutoffs centred on 510 eV (HSE06 and HISS) and 540 eV (DD-r²SCAN and r²SCAN). Each charge's start came from a search of many sites, shapes and spins in r²SCAN and HSE06, on an earlier build. HSE06 relaxed those starts. To find two states that a downhill path joins, one charge's structure is then given the other charge and relaxed. Each method relaxed both states at those spins, and followed each along the line through the minima, with closed shells kept unpolarised. Lower electronic states were searched for at both minima's structures, and not at the other points. The points take a looser SCF tolerance than the default, which moved a test's energy by under 0.2 meV. Where the carrier leaves its orbital on the defect, the difference of the two curves is extended as a straight line. Levels have Kumagai and Oba's correction (Phys. Rev. B 89, 195205), and count from that method's own band edges. The ions beyond the cell are added, as a second vibration that a point charge displaces, to the relaxation energies, Huang–Rhys factors, light, barriers and cross-sections. Cross-sections follow Alkauskas, Yan and Van de Walle (Phys. Rev. B 90, 075202), on each method's anharmonic curves. All take HSE06's electron–phonon coupling with the bands within 26 meV of the edge, uncorrected for the cell's charge, and a point charge's Sommerfeld factor at HSE06's harmonic mean mass. That analysis is by our own code. There is no spin–orbit coupling, dispersion term, vibrational entropy or narrowing of the gap by vibrations.", "lab_check": {"result": "This kind missed most of the marks that were set before it was compared with measurements. Only its levels passed. The figures are HSE06's, mostly for Si, Ge and GaN, and no gate oxide or silicon nitride was checked.", "levels": "Passed in HSE06 and DD-r²SCAN, and missed in the other two. 55 of 57 were found, and missed by 0.13 eV on average (10% of the gap), and by up to 0.67. DD-r²SCAN's missed by 0.13, HISS's by 0.18 and r²SCAN's by 0.28. Differences within a host missed by 0.14 eV, which is 90% of their mean size, though those over 0.2 eV had the right sign in 93% of pairs. The only three in oxides (Ga₂O₃ and ZnO) were all about 0.4 eV too shallow (34 to 71% of their depth). HSE06's gaps of GaN and AlN are 8% too narrow, and the other hybrids' 5 to 16% too wide. Oxides' gaps may be further off.", "relaxation_energies": "Missed. 20 were too large by 0.17 eV on average (53% of the measured mean), as an offset and not a factor, and the other hybrids' were larger still. In GaN about 0.07 eV of that comes from how the measured ones are defined. Changes within a host were good to 28%, and those over 0.1 eV had the right sign in 96% of pairs. Ten phonon energies were 37% too low, largely as they leave out the ions beyond the cell.", "light": "Missed. All 16 energies were too low, by 0.45 eV on average (17%; DD-r²SCAN's missed by 12% and HISS's by 11%) and by up to 1.3 in ZnO, though changes over 0.2 eV within a host all had the right sign. Ten widths in GaN were within 11% on average, but their order was unreliable.", "cross_sections": "Missed badly. 30 of 44 got a value. The 16 that release under three times their relaxation energy were off by a median factor of 10, and by up to 10⁵. The other 14 were off by a median factor of about 6,000, and by up to 10¹⁰ or more, nearly all too low, as were all 7 at attractive centres.", "barriers": "Missed. The cross-sections' own had a value for only 11, which missed by 0.02 eV on average, or as much as their size. Of the 16 classical barriers on the curves, 8 were under 0.1 eV, and the rest were 0.12 to 2.3 eV. So a high barrier or a small cross-section here doesn't show that the real capture is slow."}, "known_error": "A random sample, of 69 levels of 25 defects, was repeated in HSE06 in a cell about twice as large, at one k-point. In gaps over 2 eV the levels moved by 0.3% of the gap on average, the relaxation energies by 1.5% of their mean and the barriers by 5% of theirs. In narrower gaps those were 1.3%, 7% and 27%, the last mostly in a few cases. Cross-sections typically moved under twofold, but at worst by over 10⁵ (in Ge). By the later, fuller set of those repeats, about one in nine distances between the minima, and one in seven Huang–Rhys factors, moved by 10% or more. Searching 26 crossings in all coordinates changed their barriers by about 20% of their mean, and lowered 5 by over 0.1 eV. In a small cell, VASP's HSE06 repeated 172 sums of the two relaxation energies to 0.3% of their mean in the wider gaps, and to 0.5% in the narrower. In one more it ended in another electronic state, and was 55% higher. A barrier that rests on an extended curve is rough. Searching 61 defects again, with three times the random moves, found a lower state at 7 of their 183 stable charges (4%).", "definitions": "Q is the mass-weighted distance along the straight line from the higher charge's minimum (x = 0) to the lower's (x = 1). A charge's relaxation energy is its energy at the other's structure above its own minimum. Its phonon energy is from the cell's curvature along Q about that minimum, and its Huang–Rhys factor counts the phonons in its relaxation. A barrier on the curves is the least classical energy at which the two states meet, with the carrier at its band's edge. Tunnelling or a crossing off the line can make a real activation energy far lower, and a repulsive centre's field adds to it. Marcus's is (released − λ)²/4λ, for the mean relaxation energy λ, where the two are within twofold. A capture is inverted if it releases more than the final charge's relaxation energy. Light's energies are vertical ones, between the level and that band's edge. They're given where they lie in the gap and both charges keep the carrier on the defect, and don't show that it glows. A width is at half height, for a Gaussian. It takes one vibration along the line for all those in the cell, and so is narrower than they would give wherever soft and stiff ones both take part. A cross-section is for direct capture by many phonons alone, into one final structure, and is the coefficient over √(3kT/m), with the density-of-states mass. It leaves out capture through excited or hydrogen-like states, other vibrations, Auger capture and light, so a real one can be far larger. The carrier is taken to be in its band, though many oxides trap holes by themselves. A host's atom between the sites, with an empty site beside it, has sometimes just swung aside by about 1 Å, with its bonds whole. A small v is a vacancy.", "notes_with_values_in_HSE06_unless_they_name_another_method": ["Some of these results are doubtful; see the notes after them."], "band_gap_eV": {"HSE06": 7.82, "DD-r²SCAN": 10.58, "HISS": 8.97, "r²SCAN": 6.61}, "level_above_valence_band_eV": {"HSE06": 3.24, "DD-r²SCAN": 5.08, "HISS": 4.03, "r²SCAN": 2.37}, "distance_between_the_minima_u½Å": {"HSE06": 1.86, "DD-r²SCAN": 1.74, "HISS": 1.8, "r²SCAN": 1.79}, "longest_move_of_an_atom_Å": {"HSE06": 0.24, "DD-r²SCAN": 0.2, "HISS": 0.22, "r²SCAN": 0.22}, "part_of_each_relaxation_energy_from_ions_beyond_the_cell_eV": 0.33, "states": [{"charge": 1, "net_spin_μB": 2, "structure_in_HSE06": "Those two atoms are 1.71 Å apart.", "relaxation_energy_eV": {"HSE06": 1.33, "DD-r²SCAN": 1.38, "HISS": 1.38, "r²SCAN": 1.27}, "phonon_energy_meV": {"HSE06": 49, "DD-r²SCAN": 53, "HISS": 52, "r²SCAN": 50}, "Huang_Rhys_factor": {"HSE06": 23.0, "DD-r²SCAN": 22.0, "HISS": 23.0, "r²SCAN": 22.0}}, {"charge": 0, "net_spin_μB": 1, "structure_in_HSE06": "One C lies on a 2-fold site of O, with 1 P at 1.64 Å and 1 Si at 1.77 Å. One P lies on a 4-fold site of Si, with 3 O at 1.57 Å and 1 C at 1.64 Å. Those two atoms are 1.64 Å apart.", "relaxation_energy_eV": {"HSE06": 1.38, "DD-r²SCAN": 1.41, "HISS": 1.42, "r²SCAN": 1.33}, "phonon_energy_meV": {"HSE06": 50, "DD-r²SCAN": 55, "HISS": 53, "r²SCAN": 51}, "Huang_Rhys_factor": {"HSE06": 23.0, "DD-r²SCAN": 22.0, "HISS": 23.0, "r²SCAN": 22.0}}], "electron_capture": {"reaction": "C_O–P_Si(+1) + e⁻ → C_O–P_Si(0)", "centre": "attractive", "energy_released_eV": {"HSE06": 4.58, "DD-r²SCAN": 5.5, "HISS": 4.94, "r²SCAN": 4.24}, "barrier_rests_on_an_extended_curve_in": "HSE06, DD-r²SCAN, HISS and r²SCAN", "barrier_on_the_curves_eV": {"DD-r²SCAN": "over 2.5"}, "Marcus's_barrier_eV": {"HSE06": 1.92, "DD-r²SCAN": "over 2.5", "HISS": 2.25, "r²SCAN": 1.66}, "emitted_light_eV": {"HSE06": 3.21, "DD-r²SCAN": 4.09, "HISS": 3.52, "r²SCAN": 2.9}, "its_width_at_0_K_eV": {"HSE06": 0.72, "DD-r²SCAN": 0.74, "HISS": 0.74, "r²SCAN": 0.72}, "absorbed_light_that_frees_the_carrier_eV": {"HSE06": 5.92, "DD-r²SCAN": 6.88, "HISS": 6.32, "r²SCAN": 5.51}, "doubts_on_the_cross_section": "In HSE06 the capture releases over three times its relaxation energy, where one vibration gives far too little, and other routes usually take over. An attractive centre often captures much faster through its hydrogen-like states.", "direct_multiphonon_cross_section_at_300_K_cm²": {"HSE06": "under 1e-24", "DD-r²SCAN": "under 1e-24", "HISS": "under 1e-24", "r²SCAN": 3.1e-24}, "in_HSE06": {"coupling_eV_per_u½Å": 0.028, "coupling_taken_at": "C_O–P_Si(0)", "Sommerfeld_factor_at_300_K": 25.0}}, "hole_capture": {"reaction": "C_O–P_Si(0) + h⁺ → C_O–P_Si(+1)", "centre": "neutral", "energy_released_eV": {"HSE06": 3.24, "DD-r²SCAN": 5.08, "HISS": 4.03, "r²SCAN": 2.37}, "barrier_on_the_curves_eV": {"DD-r²SCAN": "over 2.5"}, "Marcus's_barrier_eV": {"HSE06": 0.65, "DD-r²SCAN": 2.43, "HISS": 1.24, "r²SCAN": 0.22}, "emitted_light_eV": {"HSE06": 1.91, "DD-r²SCAN": 3.7, "HISS": 2.65, "r²SCAN": 1.1}, "its_width_at_0_K_eV": {"HSE06": 0.7, "DD-r²SCAN": 0.73, "HISS": 0.72, "r²SCAN": 0.68}, "absorbed_light_that_frees_the_carrier_eV": {"HSE06": 4.62, "DD-r²SCAN": 6.49, "HISS": 5.45, "r²SCAN": 3.7}, "direct_multiphonon_cross_section_at_300_K_cm²": {"HSE06": 1.1e-20, "DD-r²SCAN": "under 1e-24", "HISS": 1.7e-24, "r²SCAN": 2e-17}, "in_HSE06": {"coupling_eV_per_u½Å": 0.013, "coupling_taken_at": "C_O–P_Si(+1)", "Sommerfeld_factor_at_300_K": 1.0, "coefficient_at_300_K_cm³_per_s": 6e-14, "cross_section_cm²": {"150 K": 5.4e-21, "450 K": 3.4e-20}, "its_activation_energy_near_300_K_eV": 0.05}}, "agreement_between_methods": {"the_level_lies": {"in the gap's lower half": "HSE06, DD-r²SCAN, HISS and r²SCAN"}, "the_lower_barrier_on_the_curves_is": {"the hole's": "HSE06, HISS and r²SCAN", "neither, within 0.05 eV or both too high": "DD-r²SCAN"}, "the_electron's_capture_is": {"inverted": "HSE06, DD-r²SCAN, HISS and r²SCAN"}, "the_hole's_capture_is": {"inverted": "HSE06, DD-r²SCAN, HISS and r²SCAN"}, "range_of_λ_among_the_hybrids_as_percent_of_its_mean": 3}, "atoms_in_HSE06": {"orbital_that_takes_the_carrier": "By Löwdin's projections at x = 0.5 and one k-point, which can make like atoms differ, it has 77% on C1 (mostly p), 6% on P1 (mostly p) and 5% on O1 (mostly p), and 0% on the half of the atoms that is furthest from the defect.", "bonds_and_near_distances_that_change_most_Å_from_+1_to_0": ["C1–P1 1.710 → 1.639", "Si1–C1 1.824 → 1.769", "O1–P1 1.529 → 1.575", "O3–P1 1.530 → 1.571", "Si2–O1 1.680 → 1.642", "O2–P1 1.530 → 1.567"], "columns": "atom | place at x = 0, in Å from the defect's middle | move to x = 1, in Å | moments at x = 0 and 1, in μB | Bader charges likewise", "nearest_atoms": ["C1 | 0.50 -0.35 0.60 | 0.08 0.18 0.12 | 1.40 0.63 | -1.41 -1.99", "P1 | -0.50 0.35 -0.60 | 0.08 -0.05 0.11 | 0.20 0.14 | 3.77 3.64", "O1 | -1.40 -0.71 -1.22 | -0.01 0.03 0.01 | 0.05 0.01 | -1.61 -1.64", "O2 | 0.39 0.94 -1.70 | 0.01 -0.05 0.01 | 0.04 0.04 | -1.62 -1.64", "Si1 | 1.09 -1.88 1.40 | -0.02 0.13 -0.07 | 0.12 0.08 | 3.29 3.26", "Si2 | -1.43 -1.97 -2.33 | 0.00 0.05 0.04 | 0.01 0.00 | 3.35 3.35"]}, "curves_in_HSE06": {"columns": "x | Q in u½Å | the cell's energy in eV above its own minimum, of C_O–P_Si(+1) | of C_O–P_Si(0). Brackets mark a point that the curve leaves out, as one charge's electrons are changing their state there or before it, and a dash one that wasn't obtained.", "points": ["-1.63 | -3.04 | 2.589 | –", "-1.19 | -2.21 | 1.393 | –", "-0.77 | -1.44 | 0.597 | (3.130)", "-0.37 | -0.69 | 0.140 | 1.958", "0.00 | 0.00 | 0.000 | 1.047", "0.25 | 0.46 | 0.063 | 0.591", "0.50 | 0.93 | 0.251 | 0.263", "0.75 | 1.39 | 0.564 | 0.066", "1.00 | 1.86 | 0.999 | 0.000", "1.36 | 2.54 | 1.843 | 0.139", "1.76 | 3.27 | 3.018 | 0.597", "2.17 | 4.02 | 4.473 | 1.395", "2.60 | 4.83 | (6.029) | 2.593"]}, "host_crystal": {"primitive_cell_Å": ["4.9192 0.0000 0.0000", "-2.4596 4.2602 0.0000", "0.0000 0.0000 5.4160"], "supercell_matrix": [[-2, 1, 0], [-2, -3, 0], [2, 1, 2]], "nearest_image_Å": 13, "means_over_directions_in_r²SCAN": {"optical_permittivity": 2.4, "static_permittivity": 4.5, "mean_longitudinal_optical_phonon_meV": 124}, "masses_of_one_band_and_valley_in_HSE06": {"electron": {"density_of_states": 0.49, "harmonic_mean": 0.49}, "hole": {"density_of_states": 4.2, "harmonic_mean": 3.0}}}, "notes_on_the_results": {"notes_with_values_in_HSE06_unless_they_name_another_method": ["A level that involves a strongly relaxed state can depend on the cell. "]}, "run_times": ["HSE06 relaxation and search for lower electronic states in our DFT code, 3 runs (144 atoms): 22 to 26 s each on one H100.", "HSE06 in our DFT code: both charges' relaxations, the points of both curves, and the searches for lower electronic states (144 atoms): 176 s on one H100.", "HSE06 relaxation of the perfect supercell, and band edges in the primitive cell, in our DFT code (144 atoms): 15 s on one H200.", "HSE06 electron–phonon couplings with the band edges in our DFT code (144 atoms): 141 s on one H100.", "DD-r²SCAN in our DFT code: both charges' relaxations, the points of both curves, and the searches for lower electronic states (144 atoms): 276 s on one H100.", "DD-r²SCAN relaxation of the perfect supercell, and band edges in the primitive cell, in our DFT code (144 atoms): 14 s on one H200.", "HISS in our DFT code: both charges' relaxations, the points of both curves, and the searches for lower electronic states (144 atoms): 281 s on one H100.", "HISS relaxation of the perfect supercell, and band edges in the primitive cell, in our DFT code (144 atoms): 24 s on one H200.", "r²SCAN in our DFT code: both charges' relaxations, the points of both curves, and the searches for lower electronic states (144 atoms): 871 s on 32 vCPUs (AMD EPYC 9755).", "r²SCAN relaxation of the perfect supercell, and band edges in the primitive cell, in our DFT code (144 atoms): 10 s on 32 vCPUs (AMD EPYC)."]}